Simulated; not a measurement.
{"formula": "TlNbOBr4", "space_group": "C2", "property": "Bader charges", "method": {"name": "r²SCAN+rVV10, with Bader's analysis of the density", "program": "our DFT code", "known_error": "In our tests on over 100 crystals, our DFT code's and VASP's mean charges of an element differed by 0.01 e in the median, and by about 0.3 e at most, in perchlorates, where our DFT code's match a calculation with all the electrons."}, "notes": ["A Bader charge is not an oxidation state: in a salt it's usually smaller, and in an alloy it also counts how the atoms share the space.", "Our own script averages the atoms' charges, and gives any maximum of the density on a bond between two like atoms of a non-metal or metalloid to those atoms.", "The values leave out spin–orbit coupling.", "The remaining notes are on the crystal's structure and ground state.", "The gap of a halide in r²SCAN+rVV10 is typically 25 to 35% too narrow, by our tests."], "values": {"mean_charges_e": {"Tl": 0.71, "Nb": 2.42, "O": -1.06, "Br": -0.52}, "mean_basin_volumes_Å3": {"Tl": 28.8, "Nb": 11.2, "O": 14.7, "Br": 33.6}}, "structure": {"cell": {"a": 13.062, "b": 3.97, "c": 7.656, "beta": 107.62}, "sites": [["Tl", "2a", 0, 0, 0], ["Nb", "2b", 0, 0.5547, 0.5], ["O", "2b", 0, 0.9997, 0.5], ["Br", "4c", 0.1421, 0.4896, 0.3358], ["Br", "4c", 0.1467, 0.4902, 0.8084]], "relaxed_in": "r²SCAN+rVV10", "starting_structure": "a calculated one from the Materials Project"}, "ground_state": {"method": "r²SCAN+rVV10", "program": "our DFT code", "energy_above_hull_meV_per_atom": 0, "magnetic_order": "none"}, "run_times": {"this_property": ["Our DFT code, r²SCAN+rVV10 single point with Bader charges (7 atoms, 225 k-points): 19 s on 4 vCPUs (AMD EPYC)."]}}